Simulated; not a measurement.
{"formula": "Mg2Sb", "space_group": "C2/m", "property": "band gap", "method": {"name": "HSE06, without phonons or spin–orbit coupling, but for the values that name the coupling", "program": "dft", "known_error": "In our tests HSE06 closed several narrow gaps, of up to 0.3 eV, and an optical one of 0.75 eV. A zero can also be false where the real crystal has a lower symmetry."}, "caution": "The crystal's structure or ground state is in some doubt; see the notes after the results.", "structure": {"cell": {"a": 6.273, "b": 6.281, "c": 7.313, "beta": 95.92}, "sites": [["Mg", "4g", 0, 0.2431, 0], ["Mg", "4i", 0.2739, 0, 0.333], ["Sb", "4i", 0.2424, 0, 0.7295]], "relaxed_in": "r²SCAN", "starting_structure": "a calculated one from the Alexandria database"}, "values": {"band_gap_eV": 0.0, "band_gap_with_spin_orbit_eV": 0.0}, "ground_state": {"method": "r²SCAN", "program": "dft", "energy_above_hull_meV_per_atom": 140, "band_gap_eV": 0.0, "band_gap_with_spin_orbit_eV": 0.0, "magnetic_order": "none"}, "notes_on_the_results": {"notes": ["When HSE06 is made self-consistent with spin–orbit coupling, there is still no gap.", "The remaining notes are on the crystal's structure and ground state.", "Another structure of this formula, one built by analogy in space group I4/mmm, lies 64 meV per atom below the crystal."]}, "run_times": {"this_property": ["HSE06 single point with band energies (6 atoms, 108 k-points, bands at 8 k-points): 12 s on 16 vCPUs (AMD EPYC).", "r²SCAN+SOC single point with band energies (6 atoms, 216 k-points, with a search for the band edges over many further k-points): 59 s on 16 vCPUs (Intel Xeon).", "HSE06+SOC single point with band energies (6 atoms, 108 k-points, bands at 1 k-point): 2.1 min on 16 vCPUs (Intel Xeon).", "Together these used 53 vCPU-minutes."]}}